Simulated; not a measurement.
{"film": "amorphous In–Zn oxide (In:Zn = 1:2)", "defect": "one added H", "method": "Plane-wave PAW DFT in VASP 6.6.1, with the potentials In_d, Ga_d_GW, Zn, O and H, at 450 eV, in a periodic amorphous cell of about 72 metal atoms, made self-consistent at the one k-point (¼, ¼, ¼). Each run begins with a rough one in PBEsol, which in a charged cell gives a BRMIX warning, as it starts from neutral atoms. Every run is a single point at a structure that r²SCAN relaxed in our DFT code, in a cell that a learned potential had quenched. A defect's structure is a minimum from a search about one site. It needn't be the lowest there, nor its charge the stable one. The cell has one defect for about 100 O, and a uniform background cancels any charge. Its O are matched to the perfect film's by the least movement, which also names any vacant site, and a distance from the defect is from the nearest of that site and its H. The O K edge is the absorption of X-rays by one O's 1s electron, in the dipole approximation, as the mean of three polarisations. The cell is made self-consistent, without spin, with a whole 1s electron or half of one taken from that O and from the cell, in the meta-GGA r²SCAN or LAK. With that density held, the empty levels are found at four special k-points. A line's energy is its level, plus the cost in total energy of the whole hole in the same functional, plus one constant for each method, which puts crystalline ZnO's highest peak at 537.6 eV, the median of seven published spectra, which span 1.1 eV. Lines are Gaussians, 1 eV wide at half height, and there are no vibrations or excitations of a second electron. Everything is for 528 to 548 eV. The edge is where the cross-section first reaches 0.25 Mb, the mean energy is weighted by it, and a peak is a maximum that stands out by 3% of the highest. An initial-state shift is the depth of r²SCAN's 1s level with no hole, less the mean in the perfect cell. For that, the levels of the half of the atoms that lie furthest from the defect are aligned with the perfect cell's. The O is the hydroxyl's, or at a vacancy the one within 4 Å whose level the vacancy changes most, up or down. It's compared with the O at the same site of the perfect film. A film's spectrum would be the mean over all its O. The initial-state shifts aren't corrected for the charged defect's periodic images or background. In, Ga and Zn count as bonded to O within 2.65, 2.35 and 2.5 Å, and to H within 2.45, 2.2 and 2.25, and H to O within 1.3.", "film's_making": "The film is modelled by 7 cubic, periodic and stoichiometric cells of 156 atoms, with no surface and no hydrogen of their own. A learned potential cooled each from a melt, at 10 K/ps from 1,900 to 700 K, at no pressure. 1 more of this film's cells was dropped for beginning to crystallise. r²SCAN relaxed the cells to zero pressure, though a cube keeps a shear stress of about 1 GPa, and aged them: it put a vacancy (neutral, and +2) or a proton at each O, or a hydride beside each metal atom, relaxed, undid that and relaxed again, and kept any form that was over 0.04 eV lower with no O–O or metal–metal bond. A wider search can still find lower ones. A sputtered or ALD film isn't made so, and its structure may differ.", "known_errors": "At three sites in r²SCAN with a whole hole, a 3×3×3 mesh in place of the four k-points changed the cross-section by 1% on average, and moved the edge and peaks by at most 0.1 eV, though a faint peak can come or go. No larger cell was tried, and no second code has repeated a spectrum.", "lab_check": "Six measured peaks of crystalline β-Ga₂O₃, In₂O₃ and Mg(OH)₂ were compared with our nearest ones. On the scale that we had fixed beforehand, from the highest peaks of ZnO and MgO, r²SCAN's with a whole hole were 1.0 eV off on average, or 30% of the peaks' spacing, which misses our bar of 15%. That matched different peaks of MgO, so after seeing the spectra we set the scale here on ZnO alone. On it the miss is 0.5 eV (15%) with a whole hole in either functional, which is no fresh test. Half a hole does as well on the oxides, but gives no separate first peak in the hydroxide. The heights weren't checked, and we found no measured spectrum of a film like these or of a defect.", "series": "O K edges: added H atoms in amorphous In–Zn oxide (In:Zn = 1:2)", "cell": {"name": "cell 5, site 74", "atoms_with_no_defect": "In24 Zn48 O84", "side_Å": 12.48, "film's_density_g/cm³": 6.17}, "charge": "+1", "hydrogen_is": "a hydroxyl", "atoms_within_4_Å_of_the_defect_or_described_below,_by_their_numbers_in_this_cell,_xyz_in_Å": "H 156: 0.00 0.00 0.00; O 139: -0.78 -0.61 -0.19; O 122: 0.99 1.22 0.50; Zn 35: -1.86 0.39 1.19; Zn 24: 1.52 1.44 -1.43; In 4: 1.66 -0.10 1.96; In 15: -0.71 -0.84 -2.33; O 81: 1.70 -1.88 0.60; O 115: -0.53 -0.33 2.61; O 151: 1.39 -0.19 -2.38; In 17: -0.31 -2.75 0.36; O 112: -1.96 2.19 0.29; In 20: -0.01 3.04 0.79; O 89: 0.23 -2.71 -1.74; Zn 43: -1.48 2.49 -1.63; O 98: 0.39 3.01 -1.51; In 19: 2.30 -2.01 -1.53; O 80: -1.69 1.00 -2.84; O 134: -3.63 -0.21 0.61; O 150: -2.24 -2.69 1.45; O 96: -2.54 -1.99 -2.23; Zn 65: -1.27 -2.08 3.09", "O": "atom 139", "is": "a hydroxyl's O", "neighbours_(and_how_many_O_each_metal_has)": "Zn at 2.02 Å (4 O), In at 2.15 Å (6 O), In at 2.26 Å (6 O); H at 1.003 Å", "from_the_defect_Å": 1.0, "in_the_perfect_film": "Zn at 1.89 Å (4 O), In at 2.06 Å (6 O), In at 2.09 Å (6 O)", "moved_from_there_Å": 0.13, "initial-state_shift_in_r²SCAN_eV": 0.49, "of_which_the_change_from_the_perfect_film_eV": 1.55, "absorption_in_the_perfect_film": {"cross-section_in_Mb_at_every_0.5_eV_from_528_eV": {"r²SCAN, whole hole": "0.00 0.00 0.00 0.01 0.03 0.07 0.15 0.28 0.49 0.73 0.79 0.64 0.51 0.49 0.48 0.50 0.55 0.65 0.77 0.86 0.88 0.85 0.83 0.77 0.73 0.68 0.61 0.51 0.42 0.39 0.38 0.36 0.33 0.31 0.35 0.39 0.38 0.36 0.35 0.34 0.33", "r²SCAN, half a hole": "0.00 0.00 0.02 0.04 0.07 0.12 0.20 0.33 0.53 0.74 0.80 0.71 0.60 0.53 0.50 0.53 0.61 0.72 0.78 0.83 0.85 0.94 1.01 0.98 0.96 0.95 0.84 0.67 0.57 0.52 0.48 0.42 0.37 0.40 0.45 0.46 0.44 0.42 0.41 0.40 0.37", "LAK, whole hole": "0.00 0.00 0.00 0.01 0.03 0.08 0.16 0.29 0.49 0.69 0.75 0.62 0.52 0.50 0.47 0.49 0.55 0.66 0.78 0.84 0.84 0.82 0.79 0.73 0.68 0.64 0.59 0.50 0.42 0.38 0.38 0.36 0.33 0.31 0.35 0.39 0.38 0.35 0.34 0.34 0.32"}, "peaks_in_eV_(and_Mb)": {"r²SCAN, whole hole": "532.8 (0.80), 537.8 (0.88), 545.6 (0.40)", "r²SCAN, half a hole": "532.9 (0.80), 539.1 (1.01), 545.3 (0.47)", "LAK, whole hole": "532.9 (0.76), 537.7 (0.85), 545.6 (0.39)"}, "edge_eV": {"r²SCAN, whole hole": 531.39, "r²SCAN, half a hole": 531.22, "LAK, whole hole": 531.36}, "mean_energy_eV": {"r²SCAN, whole hole": 538.7, "r²SCAN, half a hole": 538.89, "LAK, whole hole": 538.69}}, "absorption_with_the_defect": {"cross-section_in_Mb_at_every_0.5_eV_from_528_eV": {"r²SCAN, whole hole": "0.00 0.00 0.00 0.00 0.00 0.00 0.00 0.01 0.02 0.06 0.13 0.25 0.44 0.64 0.70 0.60 0.54 0.66 0.82 0.90 0.97 1.25 1.50 1.42 1.18 0.98 0.88 0.85 0.74 0.64 0.54 0.43 0.36 0.34 0.33 0.31 0.29 0.29 0.31 0.31 0.28", "r²SCAN, half a hole": "0.00 0.00 0.00 0.00 0.00 0.00 0.01 0.02 0.05 0.09 0.17 0.28 0.45 0.60 0.63 0.55 0.48 0.49 0.56 0.62 0.71 0.91 1.15 1.33 1.37 1.37 1.42 1.38 1.21 1.07 0.85 0.67 0.56 0.48 0.42 0.38 0.37 0.40 0.40 0.37 0.34", "LAK, whole hole": "0.00 0.00 0.00 0.00 0.00 0.00 0.00 0.00 0.02 0.05 0.11 0.22 0.39 0.58 0.68 0.64 0.58 0.66 0.81 0.92 0.98 1.21 1.46 1.39 1.16 0.96 0.85 0.80 0.73 0.62 0.55 0.45 0.37 0.33 0.33 0.31 0.29 0.28 0.30 0.31 0.29"}, "peaks_in_eV_(and_Mb)": {"r²SCAN, whole hole": "534.8 (0.70), 539.1 (1.51)", "r²SCAN, half a hole": "534.8 (0.64), 541.2 (1.43)", "LAK, whole hole": "535.0 (0.69), 539.1 (1.48)"}, "edge_eV": {"r²SCAN, whole hole": 533.49, "r²SCAN, half a hole": 533.39, "LAK, whole hole": 533.59}, "mean_energy_eV": {"r²SCAN, whole hole": 539.68, "r²SCAN, half a hole": 540.33, "LAK, whole hole": 539.72}}, "change_from_the_perfect_film_eV": {"edge": {"r²SCAN, whole hole": 2.1, "r²SCAN, half a hole": 2.17, "LAK, whole hole": 2.23}, "mean energy": {"r²SCAN, whole hole": 0.98, "r²SCAN, half a hole": 1.45, "LAK, whole hole": 1.03}}, "run_times": ["r²SCAN ground state, with core levels and field gradients, in VASP, 2 runs (156 to 157 atoms): 548 to 573 s each on 16 vCPUs (AMD EPYC).", "r²SCAN single point with a core hole, and its absorption at that density, in VASP, 2 runs (156 to 157 atoms): 2,408 to 2,415 s each on 16 vCPUs (AMD EPYC).", "r²SCAN single point with half a core hole, and its absorption at that density, in VASP, 2 runs (156 to 157 atoms): 1,343 to 1,928 s each on 16 vCPUs (AMD EPYC, Intel Xeon).", "LAK single point with a core hole, and its absorption at that density, in VASP, 2 runs (156 to 157 atoms): 1,509 to 2,153 s each on 16 vCPUs (AMD EPYC, Intel Xeon).", "LAK ground state, with core levels and field gradients, in VASP, 2 runs (156 to 157 atoms): 550 to 672 s each on 16 vCPUs (Intel Xeon)."]}